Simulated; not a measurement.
{"formula": "Cs2Sc2UTe6", "space_group": "C2/m", "property": "orbital make-up of the electronic states", "method": {"name": "r²SCAN+rVV10, with Löwdin's projections of the states", "program": "our DFT code", "known_error": "In our tests on 61 crystals, our DFT code and VASP agreed within 0.05 eV on a centre and 1 point on a share nine times in ten, but another choice of orbitals often changes a share by 10 to 60% of itself, and typically moves a centre by 0.1 eV, or by 0.3 for an early metal's d and 0.7 for a metal's p."}, "notes": ["Our DFT code projects the states on free atoms' orbitals, made orthogonal by Löwdin's method, and our own script averages over energy, so counts and shares are approximate.", "A shell's centre is the mean energy of the middle 80% of its filled states, over all its element's atoms, and its marks are the means around their 10% and 90% points. Its count includes its share of the bonds, so a formally empty shell has one too.", "Energies are from the valence-band top, and states are counted down to −12 eV, or −17 for Cs 5p, Sc 3d, U 6d, Te 5s and Te 5p. A shell may have gaps between its marks, so its centre is a mean and needn't be a level. Weight in a distant band can pull a mark far out, and the centre too.", "In reality the 5f states of U are much changed by spin–orbit coupling and by correlation, which are left out, so their figures are only a rough guide.", "The shares of the highest filled and the lowest empty state are means over any states that are degenerate with them. Those within 0.3 eV can differ, since a flatter band nearby can outweigh that state.", "The rest of the states lies in shells that aren't named, such as most elements' outer s, or in no orbital, as between the atoms. Most metals' empty p shells aren't projected on, so their neighbours' counts and shares take in part of that weight.", "The empty d shell of Cs isn't projected on, so the other atoms' shares take in part of that weight.", "The d shells of Sc and U are wide enough to take in part of the neighbours' states, so their weight in the filled states can be too high.", "These states are calculated without spin–orbit coupling, which would split Cs 5p and Te 5p.", "The remaining notes are on the crystal's structure and ground state.", "A partly filled 5f shell has several states in r²SCAN, and a calculation can end in one that is up to 0.1 eV per atom above the lowest, with another gap and another ranking of the magnetic orders.", "The ground state's moments on uranium are the spins alone, without the orbital moments that spin–orbit coupling brings. The real moments on uranium, and their order, may be quite different, or they may vanish.", "Spin–orbit coupling, which is left out, splits the 5f bands of uranium, and may change the band gap markedly.", "With moments on an open 5f shell, the gap in r²SCAN+rVV10 was typically one to two thirds of HSE06's in our tests, both without spin–orbit coupling, which may narrow them.", "r²SCAN+rVV10 can choose the wrong magnetic order, or give one to a crystal that really has none."], "caution": "The crystal's structure or ground state is in some doubt; see the notes after the results.", "structure": {"cell": {"a": 7.45, "b": 12.844, "c": 9.339, "beta": 104.75}, "sites": [["Cs", "4g", 0, 0.1638, 0], ["Sc", "4h", 0, 0.3331, 0.5], ["U", "2c", 0, 0, 0.5], ["Te", "4i", 0.2881, 0, 0.3149], ["Te", "8j", 0.2341, 0.1706, 0.685]], "relaxed_in": "r²SCAN+rVV10", "starting_structure": "a calculated one from the Alexandria database"}, "values": {"filled_shells": {"Cs 5p": {"electrons_per_atom": 6.0, "centre_eV": -9.12, "lower_mark_eV": -9.6, "upper_mark_eV": -8.9}, "Sc 3d": {"electrons_per_atom": 1.6, "centre_eV": null, "lower_mark_eV": null, "upper_mark_eV": -1.3}, "U 6d": {"electrons_per_atom": 2.4, "centre_eV": null, "lower_mark_eV": null, "upper_mark_eV": -1.6}, "U 5f": {"electrons_per_atom": 2.9, "centre_eV": -0.69, "lower_mark_eV": -1.8, "upper_mark_eV": -0.2}, "Te 5s": {"electrons_per_atom": 1.8, "centre_eV": -10.58, "lower_mark_eV": -11.0, "upper_mark_eV": -9.3}, "Te 5p": {"electrons_per_atom": 4.7, "centre_eV": -2.09, "lower_mark_eV": -3.3, "upper_mark_eV": -1.0}}, "shares_within_0.3_eV_of_the_valence_band_top_percent": {"U 5f": 67, "Te 5p": 27, "Sc 3d": 4, "U 6d": 1, "the rest": 1}, "shares_within_0.3_eV_of_the_conduction_band_bottom_percent": {"U 5f": 72, "Te 5p": 16, "Sc 3d": 8, "the rest": 3}, "shares_of_the_highest_filled_state_percent": {"Te 5p": 55, "U 5f": 43, "Sc 3d": 1, "the rest": 1}, "shares_of_the_lowest_empty_state_percent": {"U 5f": 76, "Sc 3d": 13, "Te 5p": 8, "Te 5s": 1, "the rest": 2}}, "ground_state": {"method": "r²SCAN+rVV10", "program": "our DFT code", "energy_above_hull_meV_per_atom": 8, "magnetic_order": "antiferromagnetic", "kind_of_order_is_decided_in_this_method": false}, "notes_on_the_results": {"notes": ["Part of Sc 3d lies far down, among the s bands, which pull its lower mark down to −6.4 eV, and can pull its centre too, which comes out at −2.11 eV, so neither is given as a value.", "Part of U 6d lies far down, among the s bands, which pull its lower mark down to −10.6 eV, and can pull its centre too, which comes out at −3.44 eV, so neither is given as a value.", "The highest energy at which Cs 5p holds most of the states is −8.89 eV, and the next band begins 4.90 eV above that.", "The remaining notes are on the crystal's structure and ground state.", "The magnetic order is undecided, since the orders that were compared may have ended in different structures or states."]}, "run_times": {"this_property": ["Our DFT code, r²SCAN+rVV10 single point with density of states (22 atoms, 36 k-points, 240-point k-mesh for the density of states, spin-polarised): 12 min on 16 vCPUs (Intel Xeon)."]}}